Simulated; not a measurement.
{"series": "Re on Bi's site in different crystals", "what_changes": "the host, in order of its band gap", "about": "These values are gathered from the members' own records, and the series may have further members that aren't given here. A pair of members is compared in the methods that have both. The methods disagree on it if two put it in opposite orders, each by more than any stated margin, and it's otherwise too close to tell if one is within that margin. Signs are counted likewise. A percentage is null where the mean size is within the margin. Agreement between methods doesn't show that they're right.", "quantities": [{"quantity": "the donor level, at which it stops being positive, in eV below the conduction-band bottom", "methods_and_checks": ["Each member is one guest atom in a supercell at one k-point, corrected for the cell's size, and usually by a larger cell in r²SCAN, which in narrow gaps has four. With VASP its structures were searched for in PBEsol and relaxed in r²SCAN, with rVV10 where that is named. The hybrids HSE06 and DD-RSH-CAM, in our DFT code, start mainly from those and from each other's, and r²SCAN's levels are set against HSE06's band edges, so the three aren't independent. Spin–orbit coupling is left out. Where an element has several sites, members may be on different ones. A value that isn't settled is left out, and the members' own records have further doubts. On 104 measured levels r²SCAN was 14% of the gap off on average, which passed our mark. It missed on 3d metals on a site and in Ge. On 105 measured levels HSE06 was 13% of the gap off on average, which passed our mark. It missed on 3d metals on a site, on interstitials and in Ge. On 98 measured levels DD-RSH-CAM was 16% of the gap off on average, which passed our mark. It missed on 3d metals on a site, on interstitials, in Ge, on single acceptors, on interstitial hydrogen and on 3d metals. The tests of the method as it's run here weren't blind: the calculation, and our rules for which values count, were refined after results on those cases had been seen, though nothing was fitted to them. In earlier blind tests against measurement, all three passed our mark on hydrogen and missed it on single donors, and r²SCAN passed it on 3d metals and missed it on single acceptors. A level in the gap is never negative, so the tally of signs says nothing here."], "members": [{"member": "BiSbTe3 (P2/m)", "r²SCAN+rVV10": 0.17, "HSE06": 0.19, "DD-RSH-CAM": 0.11}, {"member": "Bi2Te3 (R-3m)", "r²SCAN+rVV10": 0.14, "HSE06": 0.17, "DD-RSH-CAM": 0.09}], "agreement": {"margin": 0.05, "all methods": {"on_each_member's_sign": {"agree": 2, "disagree": 0}, "on_each_pair's_order": {"agree": 0, "disagree": 0, "too_close_to_tell": 1}}, "HSE06 against r²SCAN+rVV10": {"on_each_member's_sign": {"agree": 2, "disagree": 0}, "on_each_pair's_order": {"agree": 0, "disagree": 0, "too_close_to_tell": 1}, "mean_difference": 0.025, "mean_absolute_difference_as_percent_of_the_mean_size": 16.1, "mean_absolute_difference_in_changes_between_members_as_percent_of_their_mean_size": null}, "DD-RSH-CAM against r²SCAN+rVV10": {"on_each_member's_sign": {"agree": 2, "disagree": 0}, "on_each_pair's_order": {"agree": 0, "disagree": 0, "too_close_to_tell": 1}, "mean_difference": -0.055, "mean_absolute_difference_as_percent_of_the_mean_size": 35.5, "mean_absolute_difference_in_changes_between_members_as_percent_of_their_mean_size": null}}}, {"quantity": "formation energy from the elements at 0 K, with the Fermi level in mid-gap, in eV", "methods_and_checks": ["The guest comes from its element at 0 K, and any atom that it replaces returns to its own, so no compound limits their chemical potentials. The Fermi level is in the middle of HSE06's gap, and each method has its own lowest charge there. The elements have r²SCAN's structures and magnetic orders in each method, but for weak moments and moves worth under 0.05 eV, and any change that r²SCAN found in a larger supercell is added in each. Unless it's noted otherwise, the r²SCAN and rev-vdW-DF2 values are VASP's, shifted by our DFT code's difference from it on single points in r²SCAN. The HSE06 value comes from the same code and supercells as its levels, with no dispersion forces. The rev-vdW-DF2 value comes from single points in VASP on r²SCAN's structures and spins, at each charge within 0.5 eV of the lowest in r²SCAN. HSE06's and rev-vdW-DF2's formation energies haven't been checked against measurements."], "members": [{"member": "BiSbTe3 (P2/m)", "note": "HSE06's value rests on elemental Re, and a hybrid is poorly suited to a metal with partly filled d bands.", "r²SCAN+rVV10": 2.12, "HSE06": 1.76, "rev-vdW-DF2": 2.44}, {"member": "Bi2Se3 (R-3m)", "r²SCAN+rVV10": 1.67, "rev-vdW-DF2": 1.94}, {"member": "Bi2Te3 (R-3m)", "note": "HSE06's value rests on elemental Re, and a hybrid is poorly suited to a metal with partly filled d bands.", "r²SCAN+rVV10": 2.24, "HSE06": 1.84, "rev-vdW-DF2": 2.62}], "agreement": {"margin": 0.1, "all methods": {"on_each_member's_sign": {"agree": 3, "disagree": 0}, "on_each_pair's_order": {"agree": 2, "disagree": 0, "too_close_to_tell": 1}}, "rev-vdW-DF2 against r²SCAN+rVV10": {"on_each_member's_sign": {"agree": 3, "disagree": 0}, "on_each_pair's_order": {"agree": 3, "disagree": 0}, "mean_difference": 0.323, "mean_absolute_difference_as_percent_of_the_mean_size": 16.1, "mean_absolute_difference_in_changes_between_members_as_percent_of_their_mean_size": 19.3}, "HSE06 against r²SCAN+rVV10": {"on_each_member's_sign": {"agree": 2, "disagree": 0}, "on_each_pair's_order": {"agree": 0, "disagree": 0, "too_close_to_tell": 1}, "mean_difference": -0.38, "mean_absolute_difference_as_percent_of_the_mean_size": 17.4, "mean_absolute_difference_in_changes_between_members_as_percent_of_their_mean_size": 33.3}}}]}